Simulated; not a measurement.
{"series": "CH3CHCHCH2*, on the clean faces of conductors", "what_changes": "the face", "about": "These values are gathered from the members' own records, and the series may have further members that aren't given here. A pair of members is compared in the methods that have both. The methods disagree on it if two put it in opposite orders, each by more than any stated margin, and it's otherwise too close to tell if one is within that margin. Signs are counted likewise. A percentage is null where the mean size is within the margin. Agreement between methods doesn't show that they're right.", "quantities": [{"quantity": "the energy of 4 CH4(g) → CH3CHCHCH2* + 4.5 H2(g), in eV", "methods_and_checks": ["Plane-wave PAW DFT. rev-vdW-DF2 made the structures and vibrations, from starts that learned potentials proposed, and r²SCAN+rVV10, optB88-vdW and RPBE are single points on those structures. optB88-vdW is close kin to rev-vdW-DF2, so their agreement shows little, and RPBE has no dispersion, so it binds large fragments too weakly. A star marks what is adsorbed. Each fragment is alone in its cell on a clean face, where a film that grows is crowded and rough. Energies are electronic, with no zero-point energy unless they say so. Against 9 binding energies of H, O and small molecules on Ru, Rh and Ir, derived from measurements, the mean absolute error was 0.33 eV (29% of the mean size) in rev-vdW-DF2, 0.49 (43%) in r²SCAN+rVV10, 0.33 (29%) in optB88-vdW and 0.29 (25%) in RPBE. In rev-vdW-DF2, all of them were too strong. RPBE's error is mostly that of NH₃ and two alkanes, which it binds too weakly or not at all. In rev-vdW-DF2, 7 differences between them of over 0.2 eV (0.61 on average) were 25% off, and 100% had the right sign. So rev-vdW-DF2 missed our pass mark (0.2 eV and 25%, with differences under 50% off and 85% right in sign). Trends between faces are barely tested. No measured case had a halogen, a precursor or a large ligand, or was on Mo or a compound."], "members": [{"member": "Ir(100)", "rev-vdW-DF2": 1.72, "r²SCAN+rVV10": 1.84, "optB88-vdW": 1.73, "RPBE": 3.28}, {"member": "Ir(111)", "rev-vdW-DF2": 2.06, "r²SCAN+rVV10": 2.19, "optB88-vdW": 2.08, "RPBE": 3.67}, {"member": "Ir(211)", "rev-vdW-DF2": 1.26, "r²SCAN+rVV10": 1.35, "optB88-vdW": 1.29, "RPBE": 2.66}, {"member": "Mo(110)", "rev-vdW-DF2": 1.69, "r²SCAN+rVV10": 1.86, "optB88-vdW": 1.83, "RPBE": 3.4}, {"member": "Rh(100)", "rev-vdW-DF2": 1.96, "r²SCAN+rVV10": 2.1, "optB88-vdW": 1.95, "RPBE": 3.54}, {"member": "Rh(111)", "rev-vdW-DF2": 2.14, "r²SCAN+rVV10": 2.29, "optB88-vdW": 2.13, "RPBE": 3.75}, {"member": "Rh(211)", "rev-vdW-DF2": 1.69, "r²SCAN+rVV10": 1.84, "optB88-vdW": 1.68, "RPBE": 3.12}, {"member": "Ru(0001)", "rev-vdW-DF2": 2.1, "r²SCAN+rVV10": 2.27, "optB88-vdW": 2.17, "RPBE": 3.79}, {"member": "Ru(10-11)", "rev-vdW-DF2": 1.81, "r²SCAN+rVV10": 1.93, "optB88-vdW": 1.92, "RPBE": 3.52}, {"member": "Ru(10-15)", "rev-vdW-DF2": 1.55, "r²SCAN+rVV10": 1.7, "optB88-vdW": 1.55, "RPBE": 2.95}], "agreement": {"margin": 0.05, "all methods but RPBE": {"on_each_member's_sign": {"agree": 10, "disagree": 0}, "on_each_pair's_order": {"agree": 38, "disagree": 0, "too_close_to_tell": 7}}, "all methods": {"on_each_member's_sign": {"agree": 10, "disagree": 0}, "on_each_pair's_order": {"agree": 38, "disagree": 0, "too_close_to_tell": 7}}, "r²SCAN+rVV10 against rev-vdW-DF2": {"on_each_member's_sign": {"agree": 10, "disagree": 0}, "on_each_pair's_order": {"agree": 40, "disagree": 0, "too_close_to_tell": 5}, "mean_difference": 0.139, "mean_absolute_difference_as_percent_of_the_mean_size": 7.7, "mean_absolute_difference_in_changes_between_members_as_percent_of_their_mean_size": 8.9}, "optB88-vdW against rev-vdW-DF2": {"on_each_member's_sign": {"agree": 10, "disagree": 0}, "on_each_pair's_order": {"agree": 38, "disagree": 0, "too_close_to_tell": 7}, "mean_difference": 0.035, "mean_absolute_difference_as_percent_of_the_mean_size": 2.3, "mean_absolute_difference_in_changes_between_members_as_percent_of_their_mean_size": 18.5}, "RPBE against rev-vdW-DF2": {"on_each_member's_sign": {"agree": 10, "disagree": 0}, "on_each_pair's_order": {"agree": 39, "disagree": 0, "too_close_to_tell": 6}, "mean_difference": 1.57, "mean_absolute_difference_as_percent_of_the_mean_size": 87.3, "mean_absolute_difference_in_changes_between_members_as_percent_of_their_mean_size": 44.4}}}]}